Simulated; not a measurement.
{"material": "amorphous SiO₂/largely crystalline HfO₂ with an oxide layer of 50% V and 50% Y", "family": "dipole layers between amorphous silica and largely crystalline hafnia", "design": {"dopant": "V", "codopant": "Y", "share": 50}, "added_cations_1e14_per_cm2": {"V": 3.63, "Y": 3.63}, "method": "Learned potentials made this structure. NEP89 quenched the two films, and PET-MAD relaxed them, and then, with every mass set to 25 u, melted the middle of the stack at 5000 K, held it at 3200 K for 4.5 ps, cooled it to 1400 K in 9 ps and then to 100 K, and relaxed it. r²SCAN at 500 eV (PAW, Γ point, dipole correction) then relaxed it for up to 12 steps, towards 0.12 eV/Å. Atoms tagged 0 stayed where the potentials put them, and those tagged 2 moved as one body. The undoped stacks' and crystalline oxides' values were calculated beforehand in the DFT code, with the same PAW files. A threshold shift is the vacuum step of a blank, which is the same stack with a layer of HfO₂, less this stack's.", "check_against_measurements": "This method missed its check: for six elements, differences between mean shifts were 0.32 V off, where 0.25 was allowed and predicting no change gives 0.44. That supports a large change's direction, and not its size. The other quantities are unchecked. No measured shift was compared for V. Measured with Y alone, in other stacks: −0.14 V for 0.1 nm of its oxide, and −0.22 V for 0.7 nm (Zheng et al., IEEE Transactions on Electron Devices, 2022).", "limits": "There is no silicon channel, gate metal or fixed charge, and the layer was put at the interface by hand. The potentials have no explicit long-range electrostatics. PET-MAD's energies favour large dipoles more than r²SCAN's do, so it probably exaggerates differences between layers. The slab's free faces can set its gap. The melt's height is fixed by an assumed volume for each oxide, which the added thickness mostly repeats.", "note": "This is one small glass. Its step scatters from glass to glass by 0.6 to 1.2 V, depending on the layer, so only the mean of many is a prediction. A state's shares are as the DFT code divides it among the atoms, and another division would give other shares.", "zero_of_the_shifts": "The blank only adds HfO₂ to HfO₂, which should shift nothing, yet its vacuum step lies 0.26 ± 0.05 V from that of the stack with no layer, for an unknown cause. So the zero of these shifts is unsure by about that much, and those from the blank were mostly more negative than the measured ones. This layer's mean shift is negative from the blank and positive from the stack with no layer, so the calculation doesn't show which way it moves a threshold.", "threshold_shift_of_all_cells_V": {"mean": -0.261, "standard_error": 0.068, "cells": 127, "mean_from_the_stack_with_no_layer": 0.007}, "r2SCAN": {"vacuum_step_hafnia_less_silica_eV": -1.408, "slab_gap_eV": 2.342, "highest_filled_state_shares": {"O": 0.96, "Si": 0.0, "Hf": 0.02, "V": 0.02, "Y": 0.01}, "lowest_empty_state_shares": {"O": 0.26, "Si": 0.0, "Hf": 0.02, "V": 0.7, "Y": 0.02}, "threshold_shift_V": -0.185, "largest_force_left_eV_per_angstrom": 0.088, "dopants": {"V": {"effective_coordination_number": 4.11, "oxygen_bond_angstrom": 1.753, "share_of_its_oxygens_on_Si": 0.05, "share_of_its_oxygens_on_Hf": 0.63}, "Y": {"effective_coordination_number": 5.65, "oxygen_bond_angstrom": 2.284, "share_of_its_oxygens_on_Si": 0.2, "share_of_its_oxygens_on_Hf": 0.5}}, "Si_O_Si_bridges": 46, "oxygens_on_one_Si": 4, "O_O_bonds": 0}, "structure_from_the_learned_potentials": {"cell_angstrom": [10.5, 10.5, 30.0], "elements": "O O O Si O O Si O O Si Si Si O O Si Si O Si O Si O Si Si Si O O Si O Si O O O Si Si O O Si O O Si O O Si O O O O O O O O O O Si O Si Si O O Si O O O O O O O O Si O O O O O O O Hf Hf Hf Hf Hf Hf O Hf O Hf O O O O Hf O Hf O O O Hf O O Hf O O O O O O Hf Hf O O O O Hf Hf O O O O O O O O O O Hf O O O O O Hf Hf Hf Hf O Hf O Hf O O O O O Hf O O O V O O O O O O O V Y O O V O O Y Y O V O Y", "tags": "100100001000001110111101111100100010100001000010111100110001100001110101211222212111111212221122221122111111212121212111212221212211222212121221111111111111111111111111", "positions_angstrom": [[1.448, 10.159, 12.832], [1.394, 6.51, 7.657], [8.62, 4.161, 5.4], [0.242, 6.742, 11.4], [8.257, 10.079, 8.94], [5.277, 7.773, 5.872], [3.845, 8.242, 6.44], [9.301, 0.424, 6.838], [5.132, 8.412, 10.306], [4.896, 7.31, 9.15], [1.675, 0.043, 9.026], [8.517, 4.153, 8.528], [9.757, 8.275, 7.571], [2.667, 0.768, 7.989], [8.292, 0.059, 10.514], [7.709, 3.061, 10.836], [5.144, 3.047, 12.659], [6.628, 7.547, 6.726], [4.124, 6.063, 9.841], [2.711, 0.26, 11.995], [4.126, 2.11, 10.217], [5.619, 6.829, 13.201], [4.367, 3.67, 6.443], [5.524, 9.298, 11.601], [9.686, 9.918, 11.064], [8.292, 4.989, 14.495], [8.301, 5.226, 12.883], [0.116, 7.99, 12.423], [2.022, 5.938, 6.275], [6.277, 7.185, 8.293], [6.873, 10.12, 11.206], [3.202, 4.806, 6.308], [3.911, 0.792, 6.978], [8.727, 9.536, 7.489], [6.469, 2.713, 9.836], [3.847, 7.892, 8.044], [10.45, 9.586, 12.465], [3.892, 2.138, 6.02], [4.679, 3.568, 8.032], [0.535, 7.675, 8.378], [0.061, 2.708, 6.569], [7.789, 3.7, 12.36], [7.195, 4.681, 6.07], [7.486, 8.92, 6.658], [1.434, 8.998, 8.622], [0.747, 5.16, 5.558], [9.656, 5.698, 12.096], [3.81, 9.864, 6.197], [10.456, 7.103, 9.826], [8.444, 1.626, 10.967], [5.87, 8.4, 12.892], [2.836, 1.806, 12.467], [7.202, 4.192, 7.608], [10.064, 4.243, 6.22], [6.954, 6.102, 12.565], [3.329, 5.756, 11.254], [5.148, 2.332, 8.961], [7.341, 6.294, 6.009], [0.371, 0.977, 8.824], [3.902, 2.805, 11.694], [2.225, 0.071, 10.491], [2.702, 7.331, 5.685], [9.688, 4.899, 7.671], [8.979, 2.593, 8.645], [5.714, 4.137, 5.592], [1.81, 6.312, 11.392], [3.121, 4.179, 11.385], [8.305, 4.431, 10.086], [9.943, 1.676, 7.693], [4.272, 6.361, 12.408], [5.21, 1.019, 7.974], [4.206, 10.134, 12.083], [9.948, 0.786, 24.6], [6.414, 4.397, 16.583], [9.043, 2.124, 19.949], [1.199, 3.179, 22.584], [2.952, 4.596, 23.065], [1.199, 1.934, 24.172], [8.205, 7.178, 24.175], [8.226, 6.999, 20.622], [6.451, 4.597, 23.065], [7.563, 3.531, 19.677], [8.398, 3.391, 17.778], [8.049, 8.899, 17.534], [1.696, 6.269, 19.017], [2.446, 10.432, 19.098], [1.178, 8.684, 18.906], [8.21, 8.428, 22.592], [2.085, 7.459, 16.534], [1.201, 5.707, 22.785], [9.952, 9.842, 23.078], [1.202, 8.428, 22.592], [0.58, 1.812, 20.819], [9.932, 0.007, 21.052], [9.955, 8.474, 24.554], [2.95, 8.476, 24.548], [8.2, 1.931, 24.17], [2.948, 3.229, 24.54], [3.498, 7.007, 20.647], [4.791, 5.57, 20.046], [9.949, 3.227, 24.545], [4.7, 0.458, 22.781], [9.625, 1.285, 15.837], [8.853, 0.221, 18.228], [6.422, 9.793, 21.04], [7.825, 9.748, 15.699], [4.803, 8.762, 20.356], [1.478, 4.326, 18.482], [4.702, 5.711, 22.777], [0.238, 5.532, 17.267], [6.448, 3.228, 24.536], [3.437, 4.254, 20.755], [2.948, 9.844, 23.074], [8.034, 0.248, 20.137], [2.955, 6.034, 24.593], [6.069, 7.173, 20.318], [8.202, 0.454, 22.786], [8.214, 5.515, 19.28], [5.051, 9.647, 16.11], [6.478, 10.133, 18.296], [2.95, 0.788, 24.596], [4.455, 5.679, 17.934], [1.198, 0.456, 22.787], [4.698, 3.184, 22.582], [6.45, 9.845, 23.073], [0.844, 3.008, 16.99], [6.452, 6.034, 24.592], [5.096, 1.743, 16.87], [8.206, 3.179, 22.584], [8.203, 5.707, 22.781], [9.767, 1.935, 17.775], [4.506, 2.375, 20.458], [4.699, 1.934, 24.166], [4.703, 7.18, 24.171], [9.951, 6.032, 24.597], [9.952, 4.594, 23.07], [10.171, 6.884, 20.937], [1.202, 7.179, 24.176], [3.194, 3.314, 18.044], [6.453, 8.476, 24.545], [2.824, 9.422, 20.93], [4.701, 8.433, 22.589], [6.448, 0.788, 24.594], [1.527, 7.62, 20.586], [2.572, 1.571, 20.684], [6.954, 7.276, 17.146], [5.514, 3.612, 18.982], [4.99, 0.132, 17.469], [2.926, 0.301, 17.204], [5.387, 6.5, 14.74], [4.11, 8.79, 18.471], [8.351, 8.634, 19.577], [0.496, 3.675, 19.99], [0.83, 1.128, 18.921], [4.395, 0.619, 19.377], [0.876, 7.237, 17.595], [8.451, 5.552, 16.9], [6.408, 4.663, 21.022], [9.745, 7.807, 17.094], [4.88, 4.093, 17.221], [7.321, 1.596, 14.398], [9.449, 10.182, 13.575], [6.314, 3.535, 14.363], [2.724, 2.166, 16.253], [6.561, 1.866, 20.463], [8.516, 0.497, 14.826], [4.166, 3.806, 15.654], [4.776, 7.522, 16.58]]}, "structure_after_r2SCAN": {"cell_angstrom": [10.5, 10.5, 30.0], "elements": "O O O Si O O Si O O Si Si Si O O Si Si O Si O Si O Si Si Si O O Si O Si O O O Si Si O O Si O O Si O O Si O O O O O O O O O O Si O Si Si O O Si O O O O O O O O Si O O O O O O O Hf Hf Hf Hf Hf Hf O Hf O Hf O O O O Hf O Hf O O O Hf O O Hf O O O O O O Hf Hf O O O O Hf Hf O O O O O O O O O O Hf O O O O O Hf Hf Hf Hf O Hf O Hf O O O O O Hf O O O V O O O O O O O V Y O O V O O Y Y O V O Y", "tags": "100100001000001110111101111100100010100001000010111100110001100001110101211222212111111212221122221122111111212121212111212221212211222212121221111111111111111111111111", "positions_angstrom": [[1.554, 10.013, 12.764], [1.394, 6.51, 7.657], [8.62, 4.161, 5.4], [0.384, 6.658, 11.36], [8.257, 10.079, 8.94], [5.277, 7.773, 5.872], [3.845, 8.242, 6.44], [9.301, 0.424, 6.838], [5.156, 8.349, 10.344], [4.896, 7.31, 9.15], [1.675, 0.043, 9.026], [8.517, 4.153, 8.528], [9.757, 8.275, 7.571], [2.667, 0.768, 7.989], [8.358, -0.026, 10.518], [7.752, 2.985, 10.786], [5.254, 3.002, 12.545], [6.628, 7.547, 6.726], [4.165, 5.997, 9.761], [2.815, 0.171, 11.968], [4.127, 2.084, 10.199], [5.873, 6.608, 13.07], [4.367, 3.67, 6.443], [5.619, 9.174, 11.654], [9.817, 9.853, 10.942], [8.562, 4.832, 14.394], [8.542, 5.094, 12.797], [0.128, 7.889, 12.379], [2.022, 5.938, 6.275], [6.277, 7.185, 8.293], [6.987, 9.969, 11.264], [3.202, 4.806, 6.308], [3.911, 0.792, 6.978], [8.727, 9.536, 7.489], [6.488, 2.668, 9.816], [3.847, 7.892, 8.044], [10.549, 9.49, 12.355], [3.892, 2.138, 6.02], [4.679, 3.568, 8.032], [0.535, 7.675, 8.378], [0.061, 2.708, 6.569], [7.918, 3.595, 12.314], [7.195, 4.681, 6.07], [7.486, 8.92, 6.658], [1.434, 8.998, 8.622], [0.747, 5.16, 5.558], [9.924, 5.494, 12.02], [3.81, 9.864, 6.197], [10.523, 7.041, 9.813], [8.468, 1.542, 10.936], [5.956, 8.226, 12.917], [2.953, 1.703, 12.492], [7.202, 4.192, 7.608], [10.064, 4.243, 6.22], [7.286, 6.077, 12.415], [3.442, 5.677, 11.201], [5.148, 2.332, 8.961], [7.341, 6.294, 6.009], [0.371, 0.977, 8.824], [3.948, 2.754, 11.684], [2.311, 0.056, 10.463], [2.702, 7.331, 5.685], [9.688, 4.899, 7.671], [8.979, 2.593, 8.645], [5.714, 4.137, 5.592], [1.984, 6.37, 11.369], [3.126, 4.117, 11.394], [8.294, 4.41, 10.082], [9.943, 1.676, 7.693], [4.522, 6.179, 12.275], [5.21, 1.019, 7.974], [4.303, 10.034, 12.113], [10.343, 0.195, 24.39], [6.779, 3.959, 16.475], [9.44, 1.57, 19.797], [1.594, 2.588, 22.374], [3.346, 4.005, 22.855], [1.593, 1.342, 23.961], [8.599, 6.587, 23.965], [8.625, 6.516, 20.417], [6.845, 4.006, 22.854], [7.978, 2.996, 19.517], [8.797, 2.911, 17.642], [8.444, 8.41, 17.281], [2.066, 5.726, 18.82], [2.833, 9.851, 18.871], [1.563, 8.126, 18.685], [8.605, 7.836, 22.382], [2.483, 6.914, 16.331], [1.595, 5.116, 22.574], [10.346, 9.251, 22.868], [1.597, 7.837, 22.381], [0.975, 1.212, 20.618], [10.318, -0.576, 20.851], [10.349, 7.884, 24.344], [3.345, 7.885, 24.338], [8.595, 1.34, 23.96], [3.343, 2.638, 24.33], [3.883, 6.45, 20.466], [5.178, 5.022, 19.908], [10.344, 2.636, 24.335], [5.094, -0.133, 22.571], [9.86, 1.005, 15.684], [9.182, -0.246, 18.003], [6.832, 9.21, 20.838], [8.096, 9.449, 15.555], [5.202, 8.215, 20.141], [1.912, 3.786, 18.29], [5.096, 5.12, 22.566], [0.643, 4.984, 17.065], [6.842, 2.637, 24.325], [3.808, 3.687, 20.578], [3.343, 9.254, 22.864], [8.41, -0.301, 19.916], [3.35, 5.443, 24.383], [6.455, 6.624, 20.081], [8.597, -0.137, 22.575], [8.602, 4.994, 19.13], [5.4, 9.095, 15.919], [6.827, 9.507, 18.141], [3.344, 0.197, 24.386], [4.788, 5.145, 17.809], [1.592, -0.135, 22.576], [5.092, 2.593, 22.371], [6.844, 9.254, 22.863], [1.288, 2.451, 16.828], [6.846, 5.443, 24.382], [5.51, 1.192, 16.738], [8.6, 2.588, 22.373], [8.597, 5.116, 22.571], [10.169, 1.462, 17.64], [4.882, 1.801, 20.242], [5.093, 1.343, 23.955], [5.098, 6.589, 23.961], [10.345, 5.441, 24.387], [10.346, 4.003, 22.859], [10.562, 6.345, 20.734], [1.596, 6.588, 23.966], [3.621, 2.731, 17.916], [6.847, 7.885, 24.335], [3.215, 8.86, 20.721], [5.096, 7.842, 22.379], [6.842, 0.196, 24.384], [1.92, 7.07, 20.366], [2.967, 0.995, 20.479], [7.329, 6.797, 16.932], [5.921, 3.085, 18.819], [5.376, -0.418, 17.281], [3.334, -0.222, 17.001], [5.704, 5.992, 14.538], [4.445, 8.226, 18.276], [8.762, 8.11, 19.322], [0.892, 3.058, 19.722], [1.198, 0.511, 18.73], [4.788, 0.035, 19.182], [1.258, 6.684, 17.374], [8.848, 5.08, 16.742], [6.802, 4.104, 20.84], [10.127, 7.278, 16.876], [5.266, 3.57, 17.124], [7.456, 1.443, 14.395], [9.512, 10.133, 13.387], [6.499, 3.445, 14.233], [3.147, 1.638, 16.053], [6.942, 1.302, 20.24], [8.651, 0.311, 14.74], [4.528, 3.317, 15.547], [5.134, 6.989, 16.448]]}, "run_times": ["melt and quench of 2 cells with the learned potential PET-MAD, 64 runs (168 atoms): 2,280 to 5,525 s each on 4 vCPUs (AMD EPYC, Intel Xeon).", "r²SCAN relaxation, 128 runs (168 atoms): 89 to 735 s each on 16 vCPUs (AMD EPYC, Intel Xeon).", "HSE06 single point, 4 runs (168 atoms): 454 to 712 s each on 16 vCPUs (AMD EPYC)."]}